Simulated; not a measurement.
{"formula": "Cu4Ge", "space_group": "Imma", "property": "band gap", "method": {"name": "HSE06, without phonons or spin–orbit coupling", "program": "dft", "known_error": "In our tests HSE06 closed several narrow gaps, of up to 0.3 eV, and an optical one of 0.75 eV. A zero can also be false where the real crystal has a lower symmetry."}, "values": {"band_gap_eV": 0.0}, "structure": {"cell": {"a": 3.933, "b": 5.019, "c": 12.464}, "sites": [["Cu", "4a", 0, 0, 0], ["Cu", "4e", 0, 0.25, 0.3923], ["Cu", "8h", 0, 0.005, 0.1952], ["Ge", "4e", 0, 0.25, 0.6089]], "relaxed_in": "r²SCAN", "starting_structure": "a calculated one from the Alexandria database"}, "ground_state": {"method": "r²SCAN", "program": "dft", "energy_above_hull_meV_per_atom": 63, "band_gap_eV": 0.0, "magnetic_order": "none"}, "notes_on_the_results": {"notes": ["The remaining notes are on the crystal's structure and ground state.", "Another structure of this formula, one from Alexandria in space group C2/m, lies 22 meV per atom below the crystal."]}, "run_times": {"this_property": ["HSE06 single point with band energies (10 atoms, 144 k-points, bands at 12 k-points): 3.7 min on 16 vCPUs (AMD EPYC)."]}}